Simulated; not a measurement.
{"formula": "Ba6Nb5S17", "space_group": "P1", "property": "Bader charges", "method": {"name": "r²SCAN+rVV10, with Bader's analysis of the density", "program": "our DFT code", "known_error": "In our tests on over 100 crystals, our DFT code's and VASP's mean charges of an element differed by 0.01 e in the median, and by about 0.3 e at most, in perchlorates, where our DFT code's match a calculation with all the electrons."}, "notes": ["Sites are numbered by element in the order of the structure's list, and are given only where an element's atoms differ by 0.05 e or more.", "A Bader charge is not an oxidation state: in a salt it's usually smaller, and in an alloy it also counts how the atoms share the space.", "Our own script averages the atoms' charges, and gives any maximum of the density on a bond between two like atoms of a non-metal or metalloid to those atoms.", "The remaining notes are on the crystal's structure and ground state.", "r²SCAN+rVV10 can choose the wrong magnetic order, or give one to a crystal that really has none."], "caution": "The crystal's structure or ground state is in some doubt; see the notes after the results.", "values": {"mean_charges_e": {"Ba": 1.55, "Nb": 1.88, "S": -1.1}, "charges_of_unlike_sites_e": {"Nb1": 1.84, "Nb2": 1.89, "Nb3": 1.99, "Nb4": 1.85, "Nb5": 1.81, "S1": -1.02, "S2": -1.11, "S3": -1.15, "S4": -1.15, "S5": -1.05, "S6": -1.18, "S7": -1.09, "S8": -1.03, "S9": -1.17, "S10": -1.04, "S11": -1.13, "S12": -0.99, "S13": -1.14, "S14": -1.1, "S15": -1.04, "S16": -1.14, "S17": -1.13}, "mean_basin_volumes_Å3": {"Ba": 26.5, "Nb": 12.4, "S": 27.3}}, "structure": {"cell": {"a": 8.772, "b": 8.949, "c": 8.915, "alpha": 83.53, "beta": 82.62, "gamma": 84.69}, "sites": [["Ba", "1a", 0, 0, 0], ["Ba", "1a", 0.1486, 0.8399, 0.5011], ["Ba", "1a", 0.3308, 0.3667, 0.331], ["Ba", "1a", 0.494, 0.175, 0.8656], ["Ba", "1a", 0.6635, 0.6719, 0.6834], ["Ba", "1a", 0.8201, 0.519, 0.178], ["Nb", "1a", 0.0838, 0.4223, 0.7559], ["Nb", "1a", 0.2454, 0.6074, 0.9166], ["Nb", "1a", 0.4342, 0.7804, 0.118], ["Nb", "1a", 0.7703, 0.0938, 0.3866], ["Nb", "1a", 0.9028, 0.2568, 0.5981], ["S", "1a", 0.0051, 0.1944, 0.3319], ["S", "1a", 0.1616, 0.3425, 0.0069], ["S", "1a", 0.1564, 0.6768, 0.1708], ["S", "1a", 0.1719, 0.173, 0.6564], ["S", "1a", 0.3074, 0.0102, 0.1761], ["S", "1a", 0.3367, 0.8517, 0.8208], ["S", "1a", 0.3368, 0.5097, 0.6668], ["S", "1a", 0.494, 0.6827, 0.3541], ["S", "1a", 0.498, 0.5222, 0.0068], ["S", "1a", 0.643, 0.1889, 0.1839], ["S", "1a", 0.642, 0.3196, 0.519], ["S", "1a", 0.6676, 0.8534, 0.0056], ["S", "1a", 0.8039, 0.0047, 0.6632], ["S", "1a", 0.8262, 0.3257, 0.8549], ["S", "1a", 0.8303, 0.8468, 0.3404], ["S", "1a", 0.9847, 0.6752, 0.8395], ["S", "1a", 0.9811, 0.5141, 0.5091]], "relaxed_in": "r²SCAN+rVV10", "starting_structure": "a calculated one from the Materials Project"}, "ground_state": {"method": "r²SCAN+rVV10", "program": "our DFT code", "energy_above_hull_meV_per_atom": 24, "magnetic_order": "antiferromagnetic", "kind_of_order_is_decided_in_this_method": false}, "notes_on_the_results": {"notes": ["The remaining notes are on the crystal's structure and ground state.", "In r²SCAN+rVV10, a gap as narrow as this crystal's is often half the real one, or less."]}, "run_times": {"this_property": ["Our DFT code, r²SCAN+rVV10 single point with Bader charges (56 atoms, 72 k-points, spin-polarised): 18 min on 16 vCPUs (AMD EPYC)."]}}